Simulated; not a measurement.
{"formula": "La(H2PO2)3·H2O", "space_group": "P-1", "property": "electronic permittivity and Born charges", "method": {"name": "HSE06 perturbation theory, with the ions held, on the structure from r²SCAN+rVV10", "program": "dft", "known_error": "In our tests of HSE06 on 19 crystals without moments, the electronic permittivity was typically 2% from the measured one, and at worst 35% too low, but no tested crystal was molecular or hydrogen-bonded."}, "notes": ["The indices and the reflectance, at normal incidence, hold well below the gap and above the vibrations, and the polarisability is by Clausius and Mossotti's relation. A single permittivity is a mean over directions, and the single index and the reflectance follow from the mean electronic permittivity. The principal indices are listed lowest first, and the birefringence is their spread.", "Tensors have x along a and y in the plane of a and b, and a Born tensor is that of the atom at its site's listed position, with a row for each direction of the field. An element's sites are numbered in the structure's order.", "The structure's stability wasn't tested in HSE06.", "The remaining notes are on the crystal's structure and ground state.", "The gap in r²SCAN+rVV10 is typically 20 to 30% too narrow, by our tests."], "values": {"electronic_permittivity": 2.6, "refractive_index": 1.61, "principal_refractive_indices": [1.593, 1.615, 1.624], "birefringence": 0.031, "reflectance_below_the_gap": 0.055, "electronic_polarisability_Å3_per_formula_unit": 18.0, "electronic_permittivity_tensor": [[2.61, 0.02, -0.02], [0.02, 2.55, 0.02], [-0.02, 0.02, 2.63]], "born_charges_e": [{"site": "La", "mean": 4.19, "tensor": [[4.18, 0.2, -0.05], [-0.04, 4.08, 0.04], [-0.07, 0.08, 4.31]]}, {"site": "H1", "mean": -0.23, "tensor": [[-0.16, 0, 0], [0, -0.32, -0.03], [0.01, 0, -0.22]]}, {"site": "H2", "mean": 0.61, "tensor": [[0.33, 0.22, 0.11], [0.08, 1.05, 0.17], [0.08, 0.15, 0.44]]}, {"site": "H3", "mean": 0.65, "tensor": [[0.86, -0.41, -0.41], [-0.25, 0.42, 0.14], [-0.35, 0.24, 0.68]]}, {"site": "H4", "mean": -0.29, "tensor": [[-0.44, 0.02, -0.01], [-0.01, -0.21, -0.02], [0.01, 0, -0.23]]}, {"site": "H5", "mean": -0.26, "tensor": [[-0.24, 0.02, 0], [0.01, -0.26, 0.06], [0, 0.08, -0.3]]}, {"site": "H6", "mean": -0.24, "tensor": [[-0.21, 0.03, 0.01], [0.03, -0.28, -0.04], [0, -0.06, -0.22]]}, {"site": "H7", "mean": -0.29, "tensor": [[-0.24, 0.02, 0.05], [0, -0.22, -0.03], [0.05, -0.09, -0.42]]}, {"site": "H8", "mean": -0.22, "tensor": [[-0.16, -0.01, 0.01], [-0.01, -0.29, 0.03], [-0.02, 0.05, -0.22]]}, {"site": "P1", "mean": 2.44, "tensor": [[1.87, 0.23, -0.05], [0.33, 2.11, 0.32], [-0.17, 0.13, 3.35]]}, {"site": "P2", "mean": 2.54, "tensor": [[3.39, 0.07, 0.06], [0.06, 1.82, 0.12], [0.07, 0.21, 2.41]]}, {"site": "P3", "mean": 2.45, "tensor": [[3.0, 0.38, 0.14], [0.49, 2.09, -0.19], [0.29, -0.11, 2.25]]}, {"site": "O1", "mean": -1.66, "tensor": [[-1.17, -0.08, 0.27], [-0.04, -1.04, 0.23], [0.36, 0.35, -2.78]]}, {"site": "O2", "mean": -1.25, "tensor": [[-1.31, -0.18, 0.22], [-0.12, -1.44, -0.03], [0.24, -0.07, -1.01]]}, {"site": "O3", "mean": -1.62, "tensor": [[-1.05, -0.14, -0.27], [-0.01, -1.92, -0.78], [-0.23, -0.82, -1.9]]}, {"site": "O4", "mean": -1.76, "tensor": [[-2.16, 0.06, -0.42], [0.05, -1.16, -0.38], [-0.33, -0.42, -1.95]]}, {"site": "O5", "mean": -1.65, "tensor": [[-1.89, -0.43, 0.52], [-0.43, -1.88, 0.24], [0.45, 0.13, -1.19]]}, {"site": "O6", "mean": -1.68, "tensor": [[-1.78, 0.07, -0.78], [-0.04, -1.45, 0.11], [-0.85, 0.21, -1.81]]}, {"site": "O7", "mean": -1.71, "tensor": [[-2.82, -0.08, 0.59], [-0.1, -1.1, 0.02], [0.46, -0.03, -1.21]]}]}, "structure": {"cell": {"a": 7.145, "b": 7.957, "c": 8.731, "alpha": 109.88, "beta": 98.14, "gamma": 105.62}, "sites": [["La", "2i", 0.1554, 0.3156, 0.3743], ["H", "2i", 0.0575, 0.354, 0.8759], ["H", "2i", 0.1758, 0.9964, 0.5497], ["H", "2i", 0.1905, 0.792, 0.4672], ["H", "2i", 0.2276, 0.1691, 0.9146], ["H", "2i", 0.3537, 0.6525, 0.9204], ["H", "2i", 0.3702, 0.8848, 0.8314], ["H", "2i", 0.4486, 0.5672, 0.1255], ["H", "2i", 0.4529, 0.8622, 0.2522], ["P", "2i", 0.0345, 0.187, 0.9064], ["P", "2i", 0.3509, 0.6914, 0.7744], ["P", "2i", 0.4668, 0.7039, 0.2859], ["O", "2i", -0.0075, 0.221, 0.0774], ["O", "2i", 0.1353, 0.8692, 0.5502], ["O", "2i", 0.1167, 0.9783, 0.2432], ["O", "2i", 0.1485, 0.5703, 0.6482], ["O", "2i", 0.2865, 0.6322, 0.3477], ["O", "2i", 0.3252, 0.2419, 0.6037], ["O", "2i", 0.4712, 0.3391, 0.291]], "relaxed_in": "r²SCAN+rVV10", "starting_structure": "a calculated one from the Materials Project"}, "ground_state": {"method": "r²SCAN+rVV10", "program": "dft", "energy_above_hull_meV_per_atom": 54, "magnetic_order": "none"}, "notes_on_the_results": {"notes": ["Light that passes straight through the layers has indices of 1.615 and 1.621, which differ by 0.007."]}, "run_times": {"this_property": ["HSE06 single point (38 atoms, 8 k-points): 26 s on 16 vCPUs (Intel Xeon).", "HSE06 DFPT permittivity and Born charges with their ground state (38 atoms, 8 k-points, further k-points of its own for the field's response): 2.8 min on 16 vCPUs (Intel Xeon).", "Together these used 52 vCPU-minutes."]}}